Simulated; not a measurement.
{"formula": "Ca3Ir7B2", "space_group": "R-3m", "property": "Mössbauer parameters", "of": {"nucleus": "193Ir"}, "method": {"name": "r²SCAN", "program": "dft", "known_error": "These runs use's own PAW data, which differ from the ground state's."}, "notes": ["Spin–orbit coupling is left out, which can move the gradients at and beside Ir. In our tests it moved some heavy elements' by next to nothing, and Bi's in Bi₂Se₃ by over half."], "structure": {"cell": {"a": 5.396, "c": 22.361}, "sites": [["Ca", "3a", 0, 0, 0], ["Ca", "6c", 0, 0, 0.1413], ["Ir", "3b", 0, 0, 0.5], ["Ir", "18h", 0.1658, 0.8342, 0.264], ["B", "6c", 0, 0, 0.3362]], "relaxed_in": "r²SCAN", "starting_structure": "a calculated one from the Alexandria database"}, "values": {"sites": {"Ir1": {"isomer_shift_mm_per_s": 1.11, "quadrupole_splitting_mm_per_s": -3.22, "Vzz_1e21_V_per_m2": -20.9, "asymmetry": 0, "Vzz_axis": "along c"}, "Ir2": {"isomer_shift_mm_per_s": 0.71, "quadrupole_splitting_mm_per_s": -3.75, "Vzz_1e21_V_per_m2": -24.3, "asymmetry": 0.09, "Vzz_axis": "at 52° to its shortest bond (to B)"}}, "mean_isomer_shift_mm_per_s": 0.77}, "ground_state": {"method": "r²SCAN", "program": "dft", "energy_above_hull_meV_per_atom": 71, "magnetic_order": "none"}, "notes_on_the_results": {"notes": ["The parameters are for atoms at rest. Velocities are for the γ ray of 73 keV. The splitting has the sign of eQVzz, for the ground level's tabulated quadrupole moment Q of +751 mb (Stone, IAEA, INDC(NDS)-0833, 2021). A site's number counts its element's sites in the structure's order.", "By Löwdin's projections in the DFT code, Ir1's d orbitals hold 7.92 electrons, and dxy + dx²−y² − (dxz + dyz)/2 − dz² is +0.32, with z along the axis of Vzz; Ir2's d orbitals hold 7.97 electrons, and dxy + dx²−y² − (dxz + dyz)/2 − dz² is +0.31, with z along the axis of Vzz. These counts move charge from anions to cations, so they compare only between sites with like neighbours, and to about 0.03 electron. A positive imbalance makes Vzz more positive, but uneven p orbitals, which aren't counted, often outweigh it.", "The isomer shift is against Ir metal, from the density at the nucleus by a straight line that is fitted to the measured shifts of 7 sites. So few sites make the known error itself unsure, and five of them are complex ions, which we calculated in salts of our own choice."]}, "run_times": {"this_property": ["r²SCAN single point with electric field gradients (12 atoms, 1,323 k-points): 51 s on 4 vCPUs (Intel Xeon).", "r²SCAN single point with electric field gradients on a coarser k-mesh as a check (12 atoms, 500 k-points): 29 s on 4 vCPUs (Intel Xeon).", "r²SCAN single point (12 atoms, 500 k-points): 29 s on 4 vCPUs (AMD EPYC).", "Together these used 7.3 vCPU-minutes."]}}